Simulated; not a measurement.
{"formula": "MgZn2S3", "space_group": "Imm2", "property": "point defect", "of": {"defect": "Mg vacancy"}, "method": {"name": "HSE06 supercell at one k-point, with the atoms held where r²SCAN left them after a search in PBEsol, and corrected for its size", "program": "VASP 6.6.1, with our DFT code for the band gap and the permittivities, and pydefect 0.10.1 for the correction", "known_error": "This sort of defect wasn't checked systematically, but donors' levels deeper than 0.1 eV were 0.3 eV from measured ones on average, and anion vacancies' 0.5 eV; it binds localised holes less deeply than our study in r²SCAN, by up to 2 eV in the widest gaps."}, "notes": ["Charges from +4 to −2 were calculated, in a supercell of 48 atoms whose images lie 9.5 Å apart. There, at one mean-value k-point, away from Γ, VASP relaxed 44 defect structures with PBEsol, and then, with r²SCAN, the best at each charge that the defect held. A relaxation stops, often at its first step in the second functional, once it is predicted to gain under 4 meV more in the first or 8 meV in the second, and that gain is counted. One that runs out of steps may have up to 50 meV left. The size correction (after Kumagai and Oba) uses a static permittivity of 7.7 to 7.9 by axis.", "VASP then ran HSE06 on six of the defect's structures and on the perfect cell, with the atoms held. Those are the states that were stable in r²SCAN or might become so, and the hybrid hasn't tested any other charge. The valence-band top is the perfect cell's highest level, moved by r²SCAN's step from its k-point to the true top, and the gap of 3.7 eV is HSE06's by our DFT code.", "At a charge of 0 or above, the vacancy's holes can bond the anions around it in many ways. So further starting structures brought those anions together, or moved one towards the empty site. The most promising new structures, if any, were also relaxed in r²SCAN, and count where it finds them clearly lower. A still lower one isn't ruled out.", "Only the nearest neighbours are listed, so longer bonds may be left out.", "The remaining notes are on the crystal's structure and ground state.", "The gap in r²SCAN is typically 20 to 30% too narrow, by our tests."], "caution": "Some of these results are doubtful; see the notes after them.", "values": {"host_band_gap_eV": 3.69, "stable_charges": [2, 0, -2], "further_charges_may_be_stable": true, "transition_levels": [{"charges": "+2/0", "above_valence_band_eV": 0.85, "below_conduction_band_eV": 2.84}, {"charges": "0/-2", "above_valence_band_eV": 1.29, "below_conduction_band_eV": 2.4}]}, "structure": {"cell": {"a": 3.869, "b": 11.63, "c": 5.489}, "sites": [["Mg", "2a", 0, 0, 0], ["Zn", "4d", 0, 0.3315, 0.001], ["S", "2b", 0, 0.5, 0.2335], ["S", "4d", 0, 0.1716, 0.2585]], "relaxed_in": "r²SCAN", "starting_structure": "a calculated one from the Alexandria database"}, "ground_state": {"method": "r²SCAN", "program": "our DFT code", "energy_above_hull_meV_per_atom": 21, "magnetic_order": "none"}, "notes_on_the_results": {"notes": ["As the Fermi level rises through the gap, the defect's charge goes from +2 to 0, then −2. (+2/0) lies 0.85 eV above the valence-band top and 2.84 eV below the conduction-band bottom. It takes more than one electron at once, and there the charge +1 lies at most 0.85 eV higher (which is what a free hole adds to the charge of 0), so the size of any negative U isn't known. (0/−2) lies 1.29 eV above the valence-band top and 2.40 eV below the conduction-band bottom. It takes more than one electron at once, but there the charge −1 lies 0.01 eV higher, so near that a negative U isn't shown.", "Counting from the valence-band top, the study from r²SCAN's energies, in the same gap, has (+2/−1) unsettled at 0.80 eV; (−1/−2) at 1.68 eV. That study's energy at a charge of −1 isn't plain r²SCAN's, whose self-interaction tends to spread a carrier. The trapped hole's energy is taken from its orbital, as calculated in the same structure without that carrier.", "At a charge of −2, its 4 nearest S (at first 2.44 Å away) move about 0.1 Å inwards. At a charge of 0, one S atom nearby moves 1.0 Å towards the site, and then has 1 S at 2.12 Å, 1 Zn at 2.39 Å and 1 Mg at 2.48 Å, while one other S atom moves 0.9 Å. At a charge of +2, one S atom nearby moves 3.0 Å, into the empty site, and then has 2 S at 2.16 Å.", "With self-interaction taken out, the study in r²SCAN traps a hole 1.68 eV from the valence-band top, at a charge of −1. Methods can differ by half an eV or more on such a carrier, even on one structure.", "HSE06 often makes so wide a gap too narrow, by a few tenths of an eV or, in the widest, by over 2 eV, so levels may lie further from one edge or both than is given, and one just inside the true gap may be missed.", "Another form of this crystal is 4 meV per atom lower, so this one may be unstable to a distortion that this supercell can't hold."]}, "run_times": {"this_property": ["Our DFT code, r²SCAN single point (6 atoms, 72 k-points): 8 s on 4 vCPUs (AMD EPYC).", "Our DFT code, HSE06 single point (6 atoms, 48 k-points): 18 s on 16 vCPUs (AMD EPYC).", "Our DFT code, r²SCAN single point with band energies (6 atoms, 144 k-points, bands at 4 k-points): 8 s on 4 vCPUs (AMD EPYC).", "Our DFT code, r²SCAN DFPT Γ-point phonons, permittivity and Born charges with their ground state (6 atoms, 72 k-points, further k-points of its own for the field's response): 30 s on 4 vCPUs (AMD EPYC).", "pydefect, finite-size charge corrections, 57 runs: 2 to 4 s each on 4 vCPUs, summing to 2.5 min.", "Its runs, timed or not, include those on the perfect crystal, and the semilocal search for the defect's structures."]}}